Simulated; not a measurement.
{"formula": "Ag2MgGeS4", "space_group": "I-4", "property": "point defect", "of": {"defect": "interstitial H"}, "method": {"name": "r²SCAN supercell at one k-point, searched from several starting structures in PBEsol, corrected for its size, and set against HSE06's band edges", "program": "VASP 6.6.1, with our DFT code for the band edges and the permittivity, and pydefect 0.10.1 for the correction", "known_error": "Hydrogen's levels were 0.07 eV from measured ones on average in eight semiconductors; formation energies were 0.5 eV off for Schottky and Frenkel pairs, nearly all in halides, and a like calculation of neutral oxygen vacancies was 0.8 eV off."}, "notes": ["Charges from +1 to −3 were calculated, in a supercell of 48 atoms whose images lie 10.6 Å apart. There, at one mean-value k-point, away from Γ, VASP relaxed 17 defect structures with PBEsol, and then, with r²SCAN, the best at each charge that the defect held. A relaxation stops, often at its first step in the second functional, once it is predicted to gain under 4 meV more in the first or 8 meV in the second, and that gain is counted. One that runs out of steps may have up to 50 meV left. The size correction (after Kumagai and Oba) uses a static permittivity of 7.9 to 8.3 by axis.", "H₂ is taken as no richer than at 1000 K and 1 bar, and all else is at 0 K. Steam and hydrogen's other gaseous compounds are counted only as solids at 0 K, so in a crystal that hydrogen reduces easily the true formation energy is higher.", "Only its likeliest places were calculated, so a lower one may have been missed. Only the nearest neighbours are listed, so longer bonds may be left out. HSE06 often makes so wide a gap too narrow, by a few tenths of an eV or, in the widest, by over 2 eV, so levels may lie further from one edge or both than is given, and one just inside the true gap may be missed. The edges' error also passes into the formation energies of charged states, and of those with a shallow or localised carrier.", "The remaining notes are on the crystal's structure and ground state.", "r²SCAN puts Cu's and Ag's filled d levels too high, so such a compound's gap is typically 0.6 to 1.1 eV too narrow, and can close."], "caution": "Some of these results are doubtful; see the notes after them.", "values": {"host_band_gap_eV": 2.43, "stable_charges": [1, -1], "transition_levels": [{"charges": "+1/-1", "above_valence_band_eV": 1.82, "below_conduction_band_eV": 0.6}], "formation_energy_with_fermi_level_at_valence_band_top_eV": {"+1": 0.15, "-1": 3.8}, "formation_energy_with_fermi_level_in_mid_gap_eV": 1.37, "growth_for_these_energies": {"favours_the_defect": "most", "chemical_potentials_from_elements_at_0_K_eV": {"H": -0.71}, "in_equilibrium_with": ["H₂ gas at 1000 K and 1 bar"]}}, "structure": {"cell": {"a": 5.754, "c": 10.812}, "sites": [["Ag", "2a", 0, 0, 0], ["Ag", "2c", 0, 0.5, 0.25], ["Mg", "2b", 0, 0, 0.5], ["Ge", "2d", 0, 0.5, 0.75], ["S", "8g", 0.217, 0.2689, 0.6314]], "relaxed_in": "r²SCAN", "starting_structure": "a calculated one, made by putting other elements into a structure from the Materials Project or the Crystallography Open Database and relaxing it with the learned potential PET-OMat"}, "ground_state": {"method": "r²SCAN", "program": "our DFT code", "energy_above_hull_meV_per_atom": 3, "magnetic_order": "none"}, "notes_on_the_results": {"notes": ["Aligned by the mean electrostatic potential, HSE06's valence-band top lies 0.50 eV below r²SCAN's, and its conduction-band bottom 0.19 eV above r²SCAN's, whose gap is 1.73 eV with the supercell's settings. Unless it is said below, a deep level stays put while those edges move, so its depth changes by that edge's shift.", "The level (+1/−1) takes more than one electron at once (negative U), and there the charge 0 lies 0.12 eV higher with its electron self-trapped (and its self-interaction taken out).", "At a charge of +1, it has 1 S at 1.37 Å, and one Ag atom has moved 0.8 Å away from it. At a charge of −1, it has 1 Ge at 1.59 Å.", "The following capture's numbers are only for information, and aren't settled, since one of its two states is never stable. At a charge of 0 the defect can capture a hole from the valence-band top, which frees 1.94 eV. The atoms then move, by 3.4 amu^½ Å in mass-weighted distance, and give 0.64 eV to phonons, so the emission peaks at 1.30 eV. Of that relaxation, 0.07 eV is the correction for the cell's size, mostly for the ions' polarisation beyond it. The motion and its forces are only those within the cell. By the forces that set off that motion, the phonons' mean energy is 34 meV, and so the Huang–Rhys factor is 19. That makes the band 0.35 eV wide at half its height in the cold, and 0.46 eV at 300 K. The two states' parabolas cross 0.67 eV up, which is the classical barrier to capture without light. Any error in HSE06's gap passes into these energies. This capture is at the level (+1/0), 1.94 eV above the valence-band top and 0.49 eV below the conduction-band bottom. That isn't among the levels above, since the state at a charge of 0 misses being stable by 0.12 eV where it comes nearest. In that state the electron traps itself. 29% of its orbital is on one Ge, with 49% in all on four S nearby. The Ge's 4 bonds to S, of 2.20 to 2.35 Å, lengthen by between 0.10 and 0.23 Å.", "Where this defect's charge is −3, an atom has left its site, or a carrier lies some way off, so the defect has no clear centre. The size correction's point charge is then put at whichever of several places, among the defect's parts, makes the correction largest. One point charge describes so extended a defect only roughly, so that energy and its levels are less sure.", "Any figure here that rests on the energy at a charge of −3 may be only rough. The size correction takes the defect for one point charge, which fits at least one of its states there poorly.", "At one or more charges, the potentials at the distant atoms, on which the correction for the supercell's size is aligned, disagree among themselves. So that correction is unusually uncertain there, and the values that it's likeliest to spoil aren't given."]}, "run_times": {"this_property": ["Our DFT code, r²SCAN single point (8 atoms, 4×4×4 k-mesh): 7 s on 4 vCPUs (AMD EPYC).", "Our DFT code, HSE06 single point with band energies (8 atoms, 4×4×4 k-mesh, bands at 1 k-point): 36 s on 16 vCPUs (AMD EPYC).", "Our DFT code, r²SCAN single point with band energies (8 atoms, 5×5×5 k-mesh, bands at 4 k-points): 7 s on 4 vCPUs (AMD EPYC).", "Our DFT code, r²SCAN DFPT Γ-point phonons, permittivity and Born charges with their ground state (8 atoms, 75 k-points, further k-points of its own for the field's response): 33 s on 16 vCPUs (AMD EPYC).", "pydefect, finite-size charge corrections, 23 runs: 2 to 4 s each on 4 vCPUs (Intel Xeon), summing to 53 s.", "Its runs, timed or not, include those on the perfect crystal, and any on an element, but not those behind its hull of competing phases."]}}